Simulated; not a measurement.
{"formula": "Al2Se2IBr", "space_group": "Cm", "property": "effective masses", "method": {"name": "r²SCAN+rVV10 without spin–orbit coupling or phonons, as the bare bands' conductivity masses, averaged over each edge's carriers at 300 K", "program": "The DFT code and BoltzTraP2 26.3.1", "known_error": "In our tests against HSE06 with spin–orbit coupling, r²SCAN's mean masses were 8% off for the electrons of 12 semiconductors and 13% off for the holes of nine, which were mostly too light."}, "notes": ["A carrier's mass is the harmonic mean over directions.", "The distance to the next band is the least at one k-point, among the states within 0.1 eV of the edge.", "Spin–orbit coupling on its heavy atoms can change the masses markedly.", "Values are capped at 50 mₑ. A heavier mass is only rough, and the interpolation's noise can make it far too light.", "Coordinates of k are in the reciprocal axes of the conventional cell.", "The remaining notes are on the crystal's structure and ground state.", "The gap in r²SCAN+rVV10 is typically 20 to 30% too narrow, by our tests.", "With spin–orbit coupling a gap in r²SCAN+rVV10 is usually too narrow, so it needn't be nearer the real one than the gap without."], "values": {"electron_mass_mₑ": 0.43, "electron_masses_by_direction_mₑ": {"along b": 0.17, "along c": 1.0, "normal to the bc plane": "over 50"}, "electron_density_of_states_mass_mₑ": 1.8, "effective_density_of_conduction_states_at_300_K_per_cm3": 6e+19, "conduction_bottom_at": "zone-boundary point k = (1, 0, 0)", "distance_to_the_next_conduction_band_eV": 0.52, "hole_mass_mₑ": 0.85, "hole_masses_by_direction_mₑ": {"along b": 0.3, "along c": 4.9, "normal to the bc plane": "over 50"}, "hole_density_of_states_mass_mₑ": 3.2, "effective_density_of_valence_states_at_300_K_per_cm3": 1.4e+20, "valence_top_at": "Γ", "distance_to_the_next_valence_band_eV": 0.62}, "structure": {"cell": {"a": 14.774, "b": 3.866, "c": 7.042, "beta": 115.28}, "sites": [["Al", "2a", 0, 0, 0], ["Al", "2a", 0.3554, 0, 0.0995], ["Se", "2a", 0.5379, 0, 0.2332], ["Se", "2a", 0.8164, 0, 0.8666], ["I", "2a", 0.2909, 0, 0.3707], ["Br", "2a", 0.0629, 0, 0.7584]], "relaxed_in": "r²SCAN+rVV10", "starting_structure": "a calculated one from the Open Quantum Materials Database"}, "ground_state": {"method": "r²SCAN+rVV10", "program": "dft", "energy_above_hull_meV_per_atom": 21, "magnetic_order": "none"}, "notes_on_the_results": {"notes": ["The conduction band comes within 0.02 eV of its bottom at Γ too.", "Electrons, whose edge lies at the zone-boundary point k = (1, 0, 0): 0.17 mₑ along b, 1.03 along c and 53 normal to the bc plane, with a harmonic mean of 0.43. Their band comes within 0.02 eV of that edge at Γ, where the gap counts as direct. Their density-of-states mass, with all bands and valleys, is 1.78 mₑ. At the edge's own wavevector, the next band lies 1.18 eV higher. Among the states within 0.1 eV of the edge, that vertical distance falls to about 0.52 eV.", "Holes, whose edge lies at Γ: 0.30 mₑ along b, 4.94 along c and 400 normal to the bc plane, with a harmonic mean of 0.85. Their density-of-states mass, with all bands and valleys, is 3.20 mₑ. At the edge's own wavevector, the next band lies 0.68 eV lower. Among the states within 0.1 eV of the edge, that vertical distance falls to about 0.62 eV."]}, "run_times": {"this_property": ["r²SCAN+rVV10 single point with band energies, 2 runs (6 atoms, 48 k-points): 5 s (bands at 1 k-point) and 12 s (bands at 85 k-points) on 4 vCPUs (AMD EPYC).", "r²SCAN+rVV10 single point with band energies, 4 runs (6 atoms, 48 k-points): from 6 s (bands at 208 k-points) to 8 s (bands at 320 k-points) on 16 vCPUs, summing to 26 s.", "BoltzTraP2, band interpolation and Boltzmann transport (6 atoms, 2 bands, 526 irreducible k-points): 5 s on 4 vCPUs (AMD EPYC).", "Together these used 8.4 vCPU-minutes."]}}